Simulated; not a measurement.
{"formula": "LaAcNpN4", "space_group": "I4mm", "property": "band gap", "method": {"name": "HSE06, without phonons or spin–orbit coupling", "program": "dft", "known_error": "We have no test on such magnets, and in our tests on four magnetic dioxides of actinides HSE06 missed the measured gap by 0.3 eV on average."}, "notes": ["Whether the gap is direct is judged in the zone of the magnetic cell, which is twice as large as the crystal's primitive cell and folds its bands.", "Spin–orbit coupling, which is left out, splits a partly filled f shell, and may change this gap markedly.", "The remaining notes are on the crystal's structure and ground state.", "A partly filled 5f shell has several states in r²SCAN, and a calculation can end in one that is up to 0.1 eV per atom above the lowest, with another gap and another ranking of the magnetic orders.", "The ground state's moments on neptunium are the spins alone, without the orbital moments that spin–orbit coupling brings. The real moments on neptunium, and their order, may be quite different, or they may vanish.", "r²SCAN puts the filled 5f levels of neptunium too high and the empty ones too low, so the real gap may be much wider than r²SCAN's.", "r²SCAN can choose the wrong magnetic order, or give one to a crystal that really has none."], "structure": {"cell": {"a": 4.236, "c": 13.118}, "sites": [["La", "2a", 0, 0, 0], ["Ac", "2a", 0, 0, 0.2954], ["Np", "2a", 0, 0, 0.6463], ["N", "2a", 0, 0, 0.4834], ["N", "2a", 0, 0, 0.817], ["N", "4b", 0, 0.5, 0.1442]], "relaxed_in": "r²SCAN", "starting_structure": "a calculated one from the Alexandria database"}, "values": {"band_gap_eV": 2.03, "gap_type": "direct", "least_direct_gap_eV": 2.03, "band_gap_with_spin_orbit_eV": null}, "ground_state": {"method": "r²SCAN", "program": "dft", "energy_above_hull_meV_per_atom": 38, "band_gap_eV": 1.36, "band_gap_with_spin_orbit_eV": 0.77, "magnetic_order": "antiferromagnetic"}, "notes_on_the_results": {"notes": ["HSE06 with spin–orbit coupling isn't set up here for magnets. The change that the coupling makes in r²SCAN would leave a gap of 1.44 eV, but what it does to this partly filled shell there needn't hold in HSE06."]}, "run_times": {"this_property": ["HSE06 single point with band energies, 2 runs (14 atoms, 36 k-points, bands at 5 k-points, spin-polarised): 5.7 to 6.8 min each on 32 vCPUs (Intel Xeon).", "PBEsol+U single point, 2 runs (14 atoms, 3×3×3 k-mesh, spin-polarised): 17 to 27 s each on 4 vCPUs (Intel Xeon).", "PBEsol+U search for the lowest filling of the orbitals (14 atoms, 3×3×3 k-mesh, spin-polarised, light settings): 91 s on 4 vCPUs (Intel Xeon).", "Together these used 6.8 vCPU-hours."]}}